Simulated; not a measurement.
{"material": "amorphous As₄₈Ge₂₁Se₃₁", "family": "selector and phase-change alloys", "design": {"base": "As", "second": "Se", "second_percent": 31, "third": "Ge", "third_percent": 21, "fourth": null, "fourth_percent": 0}, "nominal_atomic_percent": {"As": 48.0, "Ge": 21.0, "Se": 31.0}, "method": "One cell of this glass, which learned potentials quenched from the melt and DFT then relaxed. One cell's values scatter about the glass's. The melts were cooled under a load, which was chosen to bring six trial glasses near their measured densities. So fast a quench leaves more disorder than a real glass has, and the composition may really crystallise or unmix. VASP then calculated the cells in r²SCAN+rVV10 at one k-point, without spin. A cell counts as relaxed if no force is over 0.15 eV/Å. A learned potential proposes how the ions follow a strain or a field, and directions in which it slides are pinned. That can leave one cell's modulus a fifth too high. The moduli are Voigt's averages, an upper bound. Neighbours are counted within 0.4 Å of the sum of their covalent radii but not across four-membered rings, and their means are over the atoms. The mean bond length averages each kind of bond's median. The formation energy is from the elements' crystals and molecules, whose runs had their own cutoff and k-meshes, with no correction. The electrons' responses are plain r²SCAN's. The spectrum is of independent electrons on a finer mesh, with the empty bands raised by HSE06's shift. Tauc's line is fitted where α is 100,000 to 400,000 per cm. The index is at 1550 nm, from that spectrum alone. The index leaves out the defects' absorption, below the Tauc gap or under 0.25 eV in r²SCAN. A nearly gapless cell's index can be a fifth from the others'.", "check_against_measurements": {"summary": "Against measurements on chalcogenide films and glasses, this method's mean error, and its root-mean-square error in a change, were: density 3% low and 4% (32 cases, and 1 with no value); Young's modulus 14% low and 20% (32 cases); index 7% high and 11% (18 cases); dielectric constant κ 4% high and 24% (8 cases, and 2 with no value); Tauc gap 22% low and 29% (27 cases). Over amorphous materials of all sorts, they were 1% high and 2% for 50 bond lengths, and 1% high and 13% for 53 coordination numbers. Between like materials the Tauc gap did no better than predicting no change. There were too few cases to judge dielectric constant κ. No formation energy or thermal conductivity was compared.", "properties": {"density": {"bar": "met", "least_change_taken_as_resolved": "10%"}, "Young's modulus": {"bar": "missed, with an error in a change of 20%, against a bar of 13% and 44% for predicting no change", "least_change_taken_as_resolved": "22%"}, "refractive index": {"bar": "missed, with an error in a change of 11%, against a bar of 3.5% and 22% for predicting no change", "least_change_taken_as_resolved": "13%"}, "mean bond length": {"bar": "missed, with an error in a change of 2.7% among films, against a bar of 2% and 22% for predicting no change", "least_change_taken_as_resolved": "4%"}, "mean coordination number": {"bar": "missed, with an error in a change of 13% (15% among films), against a bar of 10% and 69% for predicting no change", "least_change_taken_as_resolved": "17%"}}, "failed": {"Tauc gap, between like materials": "an error in a change of 29%, against a bar of 9% and 24% for predicting no change"}}, "atoms_in_the_cell": {"As": 48, "Ge": 21, "Se": 31}, "density_g_per_cm3": 4.673, "youngs_modulus_gpa": 27.753, "mean_coordination": 2.9, "mean_bond_length_angstrom": 2.449, "formation_energy_ev_per_atom": -0.027, "bulk_modulus_gpa": 21.253, "shear_modulus_gpa": 10.821, "failures": [], "structure_from_the_learned_potential": {"cubic_cell_side_angstrom": 13.907, "positions_angstrom": {"As": [[3.303, 13.305, 10.395], [12.872, 5.551, 2.564], [7.169, 2.186, 11.351], [8.814, 0.301, 1.364], [0.044, 8.713, 1.607], [4.844, 0.739, 5.147], [6.256, 13.689, 8.174], [1.663, 7.437, 0.286], [9.124, 4.192, 9.507], [6.024, 6.592, 10.036], [1.502, 8.946, 12.23], [2.375, 0.951, 4.946], [11.157, 5.397, 10.232], [0.416, 3.164, 9.493], [3.749, 10.917, 9.769], [5.206, 4.149, 6.237], [6.973, 11.319, 1.033], [10.406, 12.572, 2.297], [11.734, 3.548, 5.822], [12.172, 6.989, 4.548], [5.536, 2.881, 4.128], [9.425, 9.012, 10.386], [10.599, 5.757, 5.945], [7.042, 8.992, 0.126], [3.411, 3.283, 2.865], [10.078, 3.544, 12.942], [13.088, 8.307, 11.567], [13.3, 2.784, 11.72], [4.665, 2.268, 0.941], [0.417, 0.832, 8.727], [8.481, 11.19, 3.011], [9.854, 6.959, 11.683], [4.654, 9.141, 13.375], [13.534, 10.53, 4.244], [3.674, 5.755, 2.732], [5.807, 10.704, 11.122], [6.564, 0.052, 12.433], [7.906, 5.474, 11.25], [0.115, 11.125, 9.751], [0.822, 13.362, 10.742], [7.598, 3.836, 13.172], [9.38, 2.89, 6.325], [8.729, 1.553, 4.389], [3.481, 8.513, 1.458], [11.399, 9.325, 4.702], [2.83, 0.574, 8.242], [8.452, 12.639, 13.403], [9.63, 2.222, 10.91]], "Ge": [[2.085, 12.937, 6.475], [8.705, 13.274, 7.792], [10.673, 1.476, 0.279], [6.973, 12.74, 10.354], [10.0, 9.336, 2.624], [13.587, 12.126, 6.158], [5.085, 11.527, 7.804], [0.295, 7.14, 5.887], [11.501, 3.59, 3.329], [12.273, 8.125, 13.907], [3.961, 0.052, 1.768], [4.481, 7.143, 11.887], [0.126, 0.654, 12.995], [6.83, 7.846, 2.334], [5.854, 7.908, 5.988], [3.545, 5.655, 5.246], [11.387, 6.673, 8.136], [2.673, 3.925, 12.141], [6.97, 8.891, 9.901], [2.523, 10.98, 1.96], [10.495, 13.688, 4.479]], "Se": [[1.802, 0.039, 2.819], [1.404, 9.046, 5.021], [12.368, 10.607, 11.392], [3.168, 1.791, 13.026], [2.773, 3.67, 9.801], [10.069, 1.292, 7.95], [12.423, 1.87, 1.932], [0.51, 4.571, 12.84], [9.481, 12.034, 5.936], [9.871, 8.511, 8.083], [11.666, 13.78, 12.738], [9.275, 12.267, 9.867], [0.435, 10.854, 0.652], [12.734, 0.26, 5.208], [3.748, 11.315, 5.876], [7.009, 5.811, 6.088], [9.134, 3.485, 2.974], [6.789, 9.682, 7.517], [5.732, 9.202, 3.986], [3.596, 12.323, 0.126], [13.655, 7.475, 8.152], [2.503, 7.378, 10.622], [11.49, 5.968, 0.688], [4.426, 5.123, 13.155], [10.509, 9.657, 0.301], [1.277, 4.98, 5.561], [6.015, 5.624, 2.312], [8.987, 7.235, 3.077], [5.543, 13.219, 3.363], [3.679, 7.504, 6.777], [12.328, 11.663, 8.143]]}}, "structure_relaxed_by_dft": {"cubic_cell_side_angstrom": 13.907, "positions_angstrom": {"As": [[3.174, 13.464, 10.46], [12.845, 5.547, 2.469], [6.943, 2.348, 11.502], [8.665, 0.388, 1.418], [0.144, 8.592, 1.674], [4.829, 0.591, 5.088], [6.421, 0.121, 8.272], [1.692, 7.335, 0.21], [8.911, 4.256, 9.493], [6.051, 6.743, 9.87], [1.473, 8.964, 12.24], [2.357, 0.943, 4.923], [11.061, 5.37, 10.144], [0.345, 3.165, 9.411], [3.819, 11.132, 9.823], [5.088, 3.761, 6.27], [6.868, 11.229, 1.073], [10.271, 12.674, 2.367], [12.078, 3.598, 5.778], [12.207, 7.018, 4.504], [5.484, 2.719, 4.071], [9.421, 9.068, 10.275], [10.684, 5.697, 5.875], [7.063, 8.954, 0.018], [3.361, 3.259, 2.905], [9.997, 3.555, 12.876], [13.061, 8.294, 11.649], [13.235, 2.703, 11.628], [4.552, 2.284, 0.909], [0.354, 0.844, 8.548], [8.374, 11.174, 3.076], [9.823, 6.992, 11.571], [4.703, 9.107, 13.17], [13.624, 10.424, 4.179], [3.729, 5.717, 2.879], [5.831, 10.902, 11.221], [6.421, 0.171, 12.528], [7.792, 5.622, 11.255], [0.112, 11.038, 9.655], [0.671, 13.337, 10.582], [7.555, 4.019, 13.247], [9.887, 2.878, 6.691], [8.814, 1.711, 4.804], [3.587, 8.417, 1.297], [11.429, 9.326, 4.713], [2.803, 0.57, 8.21], [8.291, 12.687, 13.495], [9.361, 2.249, 10.882]], "Ge": [[2.112, 12.893, 6.435], [8.852, 13.403, 7.951], [10.551, 1.503, 0.266], [6.996, 12.951, 10.424], [9.947, 9.356, 2.645], [13.644, 12.076, 6.065], [5.217, 11.802, 7.912], [0.335, 7.124, 5.886], [11.553, 3.562, 3.322], [12.279, 8.178, 0.097], [3.892, 0.019, 1.718], [4.467, 7.122, 11.725], [0.052, 0.518, 12.897], [6.736, 7.835, 2.247], [6.468, 7.673, 6.002], [3.712, 5.588, 5.376], [11.346, 6.681, 8.081], [2.552, 3.952, 12.119], [6.927, 9.109, 9.863], [2.726, 10.807, 1.967], [10.416, 13.702, 4.588]], "Se": [[1.746, 0.049, 2.797], [1.495, 9.051, 5.177], [12.38, 10.597, 11.347], [2.858, 1.845, 13.159], [2.687, 3.62, 9.77], [10.68, 1.035, 7.988], [12.366, 1.858, 1.858], [0.338, 4.595, 12.715], [9.357, 12.075, 6.03], [9.808, 8.501, 7.973], [11.528, 13.806, 12.739], [9.312, 12.39, 10.045], [0.539, 10.747, 0.738], [12.745, 0.188, 5.07], [3.854, 11.307, 6.024], [6.999, 5.172, 6.18], [9.167, 3.462, 3.191], [6.805, 10.016, 7.608], [5.705, 9.109, 3.89], [3.619, 12.265, 0.076], [13.627, 7.389, 8.166], [2.45, 7.439, 10.547], [11.382, 5.998, 0.675], [4.365, 5.128, 13.068], [10.634, 9.842, 0.399], [1.345, 5.012, 5.522], [6.036, 5.554, 2.265], [8.95, 7.238, 2.976], [5.444, 13.06, 3.292], [4.083, 7.453, 6.762], [12.346, 11.554, 8.015]]}}, "run_times": ["melt and quench on a learned NEP in LAMMPS, and an anneal on PET-MAD-S 1.6, 6 runs (100 atoms): 746 to 902 s each on 4 vCPUs (Intel Xeon).", "r²SCAN+rVV10 relaxation in VASP, 6 runs (100 atoms): 450 to 1,172 s each on 16 vCPUs (AMD EPYC, Intel Xeon).", "r²SCAN response to a field in VASP, with no result, 2 runs: 72 to 6,578 s each on 16 vCPUs (AMD EPYC, Intel Xeon).", "r²SCAN+rVV10 elastic constants in VASP, 6 runs (100 atoms): 652 to 1,337 s each on 16 vCPUs (AMD EPYC, Intel Xeon).", "HSE06 levels in VASP, 4 runs (100 atoms): 114 to 242 s each on 16 vCPUs (AMD EPYC, Intel Xeon).", "r²SCAN optical spectrum in VASP, 4 runs (100 atoms): 353 to 614 s each on 16 vCPUs (AMD EPYC, Intel Xeon).", "r²SCAN response to a field in VASP, 2 runs (100 atoms): 2,448 to 4,085 s each on 16 vCPUs (AMD EPYC).", "r²SCAN+rVV10 force constants in VASP, 2 runs (100 atoms): 426 to 933 s each on 16 vCPUs (AMD EPYC, Intel Xeon)."]}